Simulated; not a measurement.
{"material": "amorphous SiO₂/largely crystalline HfO₂ with an oxide layer of 50% Be and 50% Mg", "family": "dipole layers between amorphous silica and largely crystalline hafnia", "design": {"dopant": "Mg", "codopant": "Be", "share": 50}, "added_cations_1e14_per_cm2": {"Be": 3.63, "Mg": 3.63}, "method": "Learned potentials made this structure. NEP89 quenched the two films, and PET-MAD relaxed them, and then, with every mass set to 25 u, melted the middle of the stack at 5000 K, held it at 3200 K for 4.5 ps, cooled it to 1400 K in 9 ps and then to 100 K, and relaxed it. r²SCAN at 500 eV (PAW, Γ point, dipole correction) then relaxed it for up to 12 steps, towards 0.12 eV/Å. Atoms tagged 0 stayed where the potentials put them, and those tagged 2 moved as one body. The undoped stacks' and crystalline oxides' values were calculated beforehand in the DFT code, with the same PAW files. A threshold shift is the vacuum step of a blank, which is the same stack with a layer of HfO₂, less this stack's.", "check_against_measurements": "This method missed its check: for six elements, differences between mean shifts were 0.32 V off, where 0.25 was allowed and predicting no change gives 0.44. That supports a large change's direction, and not its size. The other quantities are unchecked. No measured shift was compared for Be.", "limits": "There is no silicon channel, gate metal or fixed charge, and the layer was put at the interface by hand. The potentials have no explicit long-range electrostatics. PET-MAD's energies favour large dipoles more than r²SCAN's do, so it probably exaggerates differences between layers. The slab's free faces can set its gap. The melt's height is fixed by an assumed volume for each oxide, which the added thickness mostly repeats.", "note": "This is one small glass. Its step scatters from glass to glass by 0.6 to 1.2 V, depending on the layer, so only the mean of many is a prediction. A state's shares are as the DFT code divides it among the atoms, and another division would give other shares.", "zero_of_the_shifts": "The blank only adds HfO₂ to HfO₂, which should shift nothing, yet its vacuum step lies 0.26 ± 0.05 V from that of the stack with no layer, for an unknown cause. So the zero of these shifts is unsure by about that much, and those from the blank were mostly more negative than the measured ones. This layer's mean shift is negative from the blank and positive from the stack with no layer, so the calculation doesn't show which way it moves a threshold.", "threshold_shift_of_all_cells_V": {"mean": -0.134, "standard_error": 0.073, "cells": 125, "mean_from_the_stack_with_no_layer": 0.137}, "r2SCAN": {"vacuum_step_hafnia_less_silica_eV": -2.504, "slab_gap_eV": 3.671, "highest_filled_state_shares": {"O": 0.94, "Si": 0.05, "Hf": 0.0, "Be": 0.0, "Mg": 0.01}, "lowest_empty_state_shares": {"O": 0.4, "Si": 0.0, "Hf": 0.59, "Be": 0.0, "Mg": 0.0}, "threshold_shift_V": 0.559, "largest_force_left_eV_per_angstrom": 0.417, "dopants": {"Be": {"effective_coordination_number": 3.1, "oxygen_bond_angstrom": 1.576, "share_of_its_oxygens_on_Si": 0.54, "share_of_its_oxygens_on_Hf": 0.62}, "Mg": {"effective_coordination_number": 4.01, "oxygen_bond_angstrom": 2.034, "share_of_its_oxygens_on_Si": 0.62, "share_of_its_oxygens_on_Hf": 0.5}}, "Si_O_Si_bridges": 40, "oxygens_on_one_Si": 16, "O_O_bonds": 0}, "structure_from_the_learned_potentials": {"cell_angstrom": [10.5, 10.5, 28.0], "elements": "O O O O O Si Si O Si Si Si Si O O O O O O Si O O O Si O Si Si O Si Si O O O O O O Si O O O O Si O O O O Si Si Si O O O Si Si Si O O O O O O O Si O O O Si O O Si Si O O Hf Hf O Hf Hf O Hf O O O O O Hf O O O O Hf O O Hf Hf Hf Hf Hf O Hf O O Hf Hf O O O O O O O O Hf O O Hf O Hf O O O O O Hf O O Hf O O O O O Hf O O O O Hf O Hf O O O Hf O O O Be Mg Mg O O O Be Be O O Mg Mg O Be", "tags": "1110001010101101001111000100110001011100111010110101001111011100011100002121211222111211111221211111222121112222222222212111111221222111211212221111111111111111", "positions_angstrom": [[7.234, 0.68, 9.677], [1.14, 7.944, 9.652], [8.053, 9.678, 13.187], [3.056, 2.138, 5.374], [9.836, 2.84, 7.667], [6.588, 8.017, 8.624], [9.371, 2.635, 13.245], [6.633, 6.939, 7.42], [2.689, 8.25, 9.328], [5.746, 5.693, 6.932], [1.23, 8.936, 12.995], [9.728, 3.36, 6.113], [9.15, 9.707, 10.681], [0.798, 9.41, 17.077], [7.892, 8.933, 8.469], [1.252, 10.128, 11.896], [4.562, 0.267, 6.542], [6.863, 2.815, 7.607], [6.402, 6.778, 11.562], [6.952, 1.036, 18.238], [7.626, 2.802, 11.142], [6.389, 7.592, 10.19], [1.737, 2.535, 6.208], [1.404, 1.349, 7.284], [3.181, 6.99, 6.787], [0.757, 6.376, 10.048], [0.522, 5.616, 8.616], [4.098, 9.515, 7.408], [7.486, 4.122, 12.034], [2.55, 7.85, 12.899], [2.936, 9.624, 8.56], [5.341, 8.984, 8.298], [10.031, 4.957, 6.238], [6.251, 4.153, 13.153], [1.696, 6.51, 6.386], [1.049, 1.218, 11.385], [3.631, 8.234, 10.65], [3.611, 4.132, 12.987], [3.284, 7.019, 8.422], [5.412, 4.876, 8.293], [4.253, 5.517, 16.171], [0.639, 1.462, 9.801], [7.098, 5.383, 11.125], [1.871, 3.975, 6.977], [2.372, 1.93, 11.849], [6.883, 3.196, 6.012], [2.46, 4.685, 14.018], [0.898, 2.856, 15.641], [3.531, 8.483, 6.286], [3.331, 5.855, 14.844], [0.426, 2.668, 5.252], [3.226, 7.032, 11.634], [5.512, 3.273, 8.407], [0.095, 1.511, 8.24], [10.038, 6.147, 10.986], [7.002, 7.284, 12.948], [1.071, 5.273, 13.618], [10.197, 1.77, 12.2], [6.562, 4.777, 5.883], [1.479, 9.362, 14.55], [5.68, 1.117, 11.917], [8.502, 10.182, 9.307], [9.449, 0.382, 8.142], [4.343, 6.039, 6.207], [8.344, 2.953, 5.405], [6.5, 1.703, 10.666], [5.441, 2.694, 9.894], [4.749, 6.324, 12.033], [0.892, 5.282, 7.078], [4.426, 1.811, 6.165], [4.299, 2.592, 7.588], [5.72, 2.302, 5.317], [7.384, 1.777, 22.318], [0.358, 2.905, 18.666], [2.131, 0.633, 22.737], [9.207, 5.445, 16.734], [3.883, 1.784, 22.317], [7.178, 9.019, 16.981], [7.679, 8.39, 14.616], [2.128, 5.887, 22.745], [0.381, 3.037, 20.738], [9.131, 8.327, 22.686], [5.581, 6.843, 19.024], [9.303, 9.518, 15.576], [3.753, 3.177, 18.576], [5.636, 0.633, 22.74], [3.317, 4.823, 17.325], [1.947, 4.321, 19.128], [1.181, 1.45, 16.367], [8.661, 0.015, 17.224], [7.185, 0.966, 15.856], [0.379, 5.562, 20.93], [3.879, 7.037, 22.315], [2.368, 0.306, 17.529], [9.132, 9.695, 21.208], [7.512, 2.928, 18.553], [7.191, 7.917, 18.713], [5.656, 3.739, 18.972], [6.55, 2.962, 15.049], [8.312, 6.488, 18.074], [9.129, 5.885, 22.748], [0.38, 1.78, 22.318], [5.632, 9.698, 21.212], [5.136, 1.772, 14.47], [5.631, 5.889, 22.744], [2.2, 9.487, 19.102], [2.104, 1.807, 18.863], [9.436, 1.595, 18.22], [7.384, 0.312, 20.92], [5.63, 3.075, 22.692], [9.132, 3.072, 22.7], [2.13, 9.701, 21.208], [2.128, 8.328, 22.681], [0.38, 8.288, 20.728], [7.382, 7.034, 22.317], [0.38, 0.315, 20.922], [9.131, 4.444, 21.225], [7.39, 3.035, 20.739], [5.627, 8.329, 22.687], [5.514, 9.479, 18.93], [3.882, 8.289, 20.728], [0.314, 3.855, 16.817], [0.598, 8.086, 18.581], [8.723, 6.584, 15.185], [0.44, 6.324, 17.539], [5.654, 0.047, 16.897], [10.199, 2.766, 14.61], [7.386, 8.284, 20.73], [3.88, 5.561, 20.932], [10.257, 8.244, 12.842], [3.884, 0.315, 20.924], [5.631, 4.449, 21.222], [2.133, 3.074, 22.692], [4.201, 1.52, 17.445], [9.187, 4.086, 19.095], [5.765, 9.272, 14.849], [0.379, 7.036, 22.314], [3.788, 9.481, 16.836], [4.072, 7.992, 18.546], [9.13, 0.628, 22.738], [9.134, 9.213, 18.885], [7.383, 5.561, 20.931], [2.128, 4.448, 21.221], [3.883, 3.037, 20.735], [2.353, 6.974, 18.774], [5.415, 4.495, 15.786], [4.891, 4.882, 12.822], [6.568, 0.461, 13.588], [10.034, 6.128, 12.882], [7.85, 3.743, 16.699], [7.899, 2.128, 13.696], [4.526, 7.06, 16.613], [9.133, 9.265, 12.118], [0.346, 9.407, 15.571], [8.949, 4.221, 12.8], [2.277, 3.399, 15.027], [3.953, 8.338, 15.134], [4.038, 2.098, 12.725], [2.213, 6.009, 10.905], [1.934, 5.603, 18.107]]}, "structure_after_r2SCAN": {"cell_angstrom": [10.5, 10.5, 28.0], "elements": "O O O O O Si Si O Si Si Si Si O O O O O O Si O O O Si O Si Si O Si Si O O O O O O Si O O O O Si O O O O Si Si Si O O O Si Si Si O O O O O O O Si O O O Si O O Si Si O O Hf Hf O Hf Hf O Hf O O O O O Hf O O O O Hf O O Hf Hf Hf Hf Hf O Hf O O Hf Hf O O O O O O O O Hf O O Hf O Hf O O O O O Hf O O Hf O O O O O Hf O O O O Hf O Hf O O O Hf O O O Be Mg Mg O O O Be Be O O Mg Mg O Be", "tags": "1110001010101101001111000100110001011100111010110101001111011100011100002121211222111211111221211111222121112222222222212111111221222111211212221111111111111111", "positions_angstrom": [[7.218, 0.61, 9.68], [1.144, 7.938, 9.658], [8.148, 9.554, 13.077], [3.056, 2.138, 5.374], [9.836, 2.84, 7.667], [6.588, 8.017, 8.624], [9.379, 2.606, 13.083], [6.633, 6.939, 7.42], [2.686, 8.249, 9.317], [5.746, 5.693, 6.932], [1.318, 8.921, 12.899], [9.728, 3.36, 6.113], [9.234, 9.697, 10.63], [0.913, 9.315, 16.876], [7.892, 8.933, 8.469], [1.316, 10.067, 11.768], [4.562, 0.267, 6.542], [6.863, 2.815, 7.607], [6.4, 6.737, 11.513], [6.809, 1.109, 17.784], [7.669, 2.802, 10.949], [6.377, 7.616, 10.193], [1.737, 2.535, 6.208], [1.404, 1.349, 7.284], [3.181, 6.99, 6.787], [0.736, 6.375, 10.045], [0.522, 5.616, 8.616], [4.098, 9.515, 7.408], [7.526, 4.098, 11.871], [2.649, 7.834, 12.894], [2.936, 9.624, 8.56], [5.341, 8.984, 8.298], [10.031, 4.957, 6.238], [6.273, 4.097, 12.984], [1.696, 6.51, 6.386], [1.082, 1.162, 11.318], [3.636, 8.214, 10.636], [3.67, 3.957, 12.848], [3.284, 7.019, 8.422], [5.412, 4.876, 8.293], [4.206, 5.512, 15.901], [0.683, 1.465, 9.764], [7.113, 5.376, 11.007], [1.871, 3.975, 6.977], [2.385, 1.861, 11.838], [6.883, 3.196, 6.012], [2.43, 4.444, 13.816], [0.842, 2.754, 15.48], [3.531, 8.483, 6.286], [3.207, 5.655, 14.621], [0.426, 2.668, 5.252], [3.252, 6.992, 11.596], [5.512, 3.273, 8.407], [0.095, 1.511, 8.24], [9.997, 6.198, 10.973], [6.971, 7.198, 12.921], [1.017, 4.971, 13.415], [10.216, 1.693, 12.103], [6.562, 4.777, 5.883], [1.588, 9.427, 14.426], [5.732, 1.139, 11.909], [8.519, 10.165, 9.29], [9.449, 0.382, 8.142], [4.343, 6.039, 6.207], [8.344, 2.953, 5.405], [6.508, 1.693, 10.606], [5.412, 2.671, 9.888], [4.75, 6.244, 11.957], [0.892, 5.282, 7.078], [4.426, 1.811, 6.165], [4.299, 2.592, 7.588], [5.72, 2.302, 5.317], [7.393, 1.689, 22.072], [0.356, 2.793, 18.422], [2.14, 0.546, 22.491], [9.271, 5.414, 16.538], [3.892, 1.696, 22.071], [7.102, 9.037, 16.693], [7.708, 8.331, 14.524], [2.137, 5.8, 22.499], [0.39, 2.949, 20.493], [9.14, 8.239, 22.441], [5.608, 6.779, 18.592], [9.381, 9.336, 15.454], [3.751, 3.149, 18.345], [5.645, 0.546, 22.495], [3.349, 4.801, 17.101], [1.928, 4.268, 18.874], [1.002, 1.416, 16.371], [8.619, -0.004, 16.966], [7.483, 0.834, 15.483], [0.388, 5.475, 20.684], [3.888, 6.95, 22.069], [2.399, 0.278, 17.365], [9.141, 9.607, 20.962], [7.511, 2.889, 18.333], [7.182, 7.937, 18.45], [5.657, 3.704, 18.745], [6.648, 3.051, 14.866], [8.362, 6.53, 17.783], [9.138, 5.798, 22.502], [0.39, 1.692, 22.072], [5.642, 9.61, 20.966], [5.263, 1.633, 14.674], [5.64, 5.802, 22.498], [2.244, 9.437, 18.883], [2.116, 1.75, 18.717], [9.307, 1.556, 18.111], [7.393, 0.224, 20.674], [5.64, 2.988, 22.446], [9.141, 2.984, 22.454], [2.139, 9.613, 20.963], [2.137, 8.241, 22.435], [0.389, 8.201, 20.482], [7.391, 6.946, 22.071], [0.389, 0.228, 20.676], [9.14, 4.356, 20.98], [7.4, 2.947, 20.493], [5.636, 8.242, 22.441], [5.565, 9.372, 18.845], [3.891, 8.202, 20.483], [0.329, 3.83, 16.605], [0.625, 8.016, 18.349], [8.844, 6.485, 14.916], [0.497, 6.274, 17.302], [5.612, 0.271, 16.282], [10.096, 2.621, 14.514], [7.395, 8.196, 20.485], [3.889, 5.474, 20.686], [10.372, 8.199, 12.785], [3.894, 0.228, 20.679], [5.64, 4.362, 20.976], [2.142, 2.987, 22.446], [4.112, 1.559, 17.166], [9.207, 4.062, 18.826], [5.744, 9.345, 14.543], [0.388, 6.948, 22.068], [3.867, 9.534, 16.606], [4.115, 7.993, 18.267], [9.139, 0.541, 22.492], [9.132, 9.175, 18.657], [7.392, 5.474, 20.685], [2.137, 4.36, 20.975], [3.892, 2.949, 20.489], [2.401, 6.943, 18.531], [5.439, 4.565, 15.498], [4.892, 4.8, 12.699], [6.766, 0.408, 13.436], [10.038, 6.074, 12.884], [7.854, 3.707, 16.441], [7.869, 2.142, 13.438], [4.404, 7.084, 16.25], [9.25, 9.176, 12.034], [0.414, 9.328, 15.421], [8.975, 4.19, 12.656], [2.249, 3.133, 14.813], [3.879, 8.45, 14.862], [4.07, 1.986, 12.632], [2.192, 5.993, 10.913], [1.983, 5.566, 17.884]]}, "run_times": ["melt and quench of 2 cells with the learned potential PET-MAD, 64 runs (160 atoms): 2,148 to 7,943 s each on 4 vCPUs (AMD EPYC, Intel Xeon).", "r²SCAN relaxation, 126 runs (160 atoms): 101 to 791 s each on 16 vCPUs (AMD EPYC, Intel Xeon).", "HSE06 single point, 4 runs (160 atoms): 426 to 880 s each on 16 vCPUs (AMD EPYC, Intel Xeon)."]}